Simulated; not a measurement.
{"formula": "TaMnRuSn", "space_group": "F-43m", "property": "relaxed structure and formation energy", "method": {"name": "r²SCAN", "program": "dft", "known_error": "On alloys and other crystals with few anions or none in our tests, it missed measured formation enthalpies by 0.05 eV per atom and volumes by 1.5% on average. Its competing phases and elements may have used one too. Put on one zero, their energies agreed within 0.13 meV per atom in nine of ten, but about one magnetic run in fifty ended in another state."}, "notes": ["A learned potential took the relaxation's first steps, and DFT finished it. No distortion of lower symmetry was looked for, except any that an order of spins or orbitals brings, so the crystal may be unstable against one.", "The values with spin–orbit coupling rest on a further run, with no atom moved. All the others leave it out.", "The hull is built from a list of measured and predicted phases of these elements, in the same method. Most of those were relaxed by a learned potential and then loosely by DFT, which in a few left the potential's cell as it was.", "In our tests the cohesive energies of 22 transition metals missed by 0.4 eV per atom on average, and a compound carries its elements' errors in proportion.", "Our list of phases has no other structure of this formula, so none was compared.", "In an intermetallic compound, boride, carbide or silicide of a transition metal, the gap in r²SCAN can be too wide as well as too narrow."], "caution": "Some of these results are doubtful; see the notes after them.", "structure": {"cell": {"a": 6.237}, "sites": [["Ta", "4a", 0, 0, 0], ["Mn", "4c", 0.25, 0.25, 0.25], ["Ru", "4d", 0.75, 0.75, 0.75], ["Sn", "4b", 0.5, 0.5, 0.5]], "relaxed_in": "r²SCAN", "before_relaxation": {"source": "a calculated one from the Open Quantum Materials Database", "space_group": "F-43m", "cell": {"a": 6.269}, "sites": [["Ta", "4a", 0, 0, 0], ["Mn", "4c", 0.25, 0.25, 0.25], ["Ru", "4d", 0.75, 0.75, 0.75], ["Sn", "4b", 0.5, 0.5, 0.5]]}}, "values": {"formation_energy_eV_per_atom": -0.172, "energy_above_hull_meV_per_atom": 93, "cohesive_energy_eV_per_atom": 5.36, "band_gap_eV": 0.17, "gap_is_direct": false, "least_direct_gap_eV": 0.69, "density_g_per_cm3": 12.48, "volume_Å3_per_atom": 15.16, "magnetic_order": "none", "formation_energy_with_spin_orbit_eV_per_atom": -0.172, "band_gap_with_spin_orbit_eV": 0.1, "least_direct_gap_with_spin_orbit_eV": 0.62, "dimensions_of_bonding": 3, "is_polar": false, "nearest_neighbours_Å": {"Mn–Sn": 2.7, "Ta–Mn": 2.7, "Ta–Ru": 2.7}, "neighbours": {"Ta": "4 Mn at 2.70 Å, 4 Ru at 2.70 Å and 6 Sn at 3.12 Å", "Mn": "4 Ta at 2.70 Å, 4 Sn at 2.70 Å and 6 Ru at 3.12 Å", "Ru": "4 Ta at 2.70 Å, 4 Sn at 2.70 Å and 6 Mn at 3.12 Å", "Sn": "4 Mn at 2.70 Å, 4 Ru at 2.70 Å and 6 Ta at 3.12 Å"}, "lowest_mixture_of_other_formulas": [{"formula": "Ta2Ru3Sn2", "space_group": "R3m", "share_of_atoms": 0.583, "formation_energy_eV_per_atom": -0.39, "structure_is_from": "OQMD"}, {"formula": "TaMn", "space_group": "Pm-3m", "share_of_atoms": 0.167, "formation_energy_eV_per_atom": -0.131, "structure_is_by_analogy": true}, {"formula": "Mn3Sn2", "space_group": "Pnma", "share_of_atoms": 0.139, "formation_energy_eV_per_atom": -0.062, "structure_is_from": "the Materials Project"}, {"formula": "Mn3Sn", "space_group": "Pm-3m", "share_of_atoms": 0.111, "formation_energy_eV_per_atom": -0.056, "structure_is_by_analogy": true}], "energy_above_that_mixture_meV_per_atom": 93}, "notes_on_the_results": {"notes": ["With a gap as narrow as this crystal's, r²SCAN can put the wrong valley lowest, as it does in Ge.", "The formation energy is relative to bcc Ta, antiferromagnetic δ-Mn (lower in r²SCAN than its usual form), hcp Ru and grey Sn.", "The Mn₃Sn in the mixture lies 17 meV per atom below a measured form, which is in space group P6_3/mmc (COD 1522909).", "This is the lowest state found from four collinear starts. With the two compared states relaxed and with the full k-points, this state lies 303 meV per Mn below parallel spins.", "The band gap is indirect, from Γ to X. The least direct gap lies at Γ."]}, "run_times": {"relaxation_and_ground_state": ["The learned potential PET-OMat, first guess at the structure, which DFT may not use (4 atoms): 10 s on 4 vCPUs (AMD EPYC).", "r²SCAN single point, 9 runs: from 6 s (4 atoms, 864 k-points) to 53 s (8 atoms, 720 k-points, spin-polarised) on 4 vCPUs (AMD EPYC), summing to 2.5 min.", "r²SCAN relaxation, 2 runs (4 atoms): 7 s (7×7×7 k-mesh, 4 steps) and 13 s (8×8×8 k-mesh, spin-polarised, 6 steps) on 4 vCPUs (AMD EPYC).", "r²SCAN relaxation, 2 runs (spin-polarised): 14 s (4 atoms, 15×15×15 k-mesh, 4 steps) and 19 s (8 atoms, 256 k-points, 6 steps) on 16 vCPUs (AMD EPYC).", "r²SCAN single point, 2 runs (4 atoms, spin-polarised, light settings): 11 s (9×9×9 k-mesh) and 13 s (864 k-points) on 4 vCPUs (AMD EPYC).", "r²SCAN single point with band energies, 2 runs (4 atoms, 7×7×7 k-mesh): 7 s (bands at 5 k-points) and 10 s (bands at 73 k-points) on 4 vCPUs (AMD EPYC).", "r²SCAN+SOC single point with band energies (4 atoms, 6×6×6 k-mesh, bands at 9 k-points): 11 s on 4 vCPUs (AMD EPYC).", "Together these used 24 vCPU-minutes."]}}